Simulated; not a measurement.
{"formula": "BaSr2RhO6", "space_group": "P2_1/c", "property": "relaxed structure and formation energy", "method": {"name": "r²SCAN", "program": "dft", "known_error": "On oxides and halides in our tests, it missed measured formation enthalpies by 0.07 eV per atom and volumes by 1% on average. Its competing phases and elements may have used any of our builds. Put on one zero, their energies agreed within 0.13 meV per atom in nine of ten, but about one magnetic run in fifty ended in another state."}, "notes": ["A learned potential took the relaxation's first steps, and DFT finished it. No distortion of lower symmetry was looked for, except any that an order of spins or orbitals brings, so the crystal may be unstable against one.", "The hull is built from a list of measured and predicted phases of these elements, in the same method. Most of those were relaxed by a learned potential and then loosely by DFT, which in a few left the potential's cell as it was.", "In our tests the cohesive energies of 22 transition metals missed by 0.4 eV per atom on average, and a compound carries its elements' errors in proportion.", "A label such as O1 counts that element's sites, in the structure's order.", "The formation energy is relative to bcc Ba, fcc Sr (ferromagnetic in r²SCAN, unlike the real metal; the moments lower that metal by about 8 meV per Sr atom), fcc Rh and O₂ molecules.", "Our list of phases has no other structure of this formula, so none was compared.", "Its gap is called direct or indirect in the zone of the magnetic cell, which is twice as large as the crystal's primitive cell and folds its bands.", "The calculation leaves out spin–orbit coupling, which is strong on Rh, and can change or remove the moments, and with them the order and any gap.", "r²SCAN can choose the wrong magnetic order, or give one to a crystal that really has none."], "caution": "Some of these results are doubtful; see the notes after them.", "structure": {"cell": {"a": 5.813, "b": 6.309, "c": 10.204, "beta": 123.99}, "sites": [["Ba", "2a", 0, 0, 0], ["Sr", "4e", 0.2199, 0.0489, 0.7343], ["Rh", "2d", 0.5, 0, 0.5], ["O", "4e", 0.1902, 0.1603, 0.4662], ["O", "4e", 0.2598, 0.7493, 0.9113], ["O", "4e", 0.4069, 0.0808, 0.2926]], "relaxed_in": "r²SCAN", "before_relaxation": {"source": "a calculated one from the Alexandria database", "space_group": "P2_1/c", "cell": {"a": 5.882, "b": 6.398, "c": 10.364, "beta": 123.89}, "sites": [["Ba", "2a", 0, 0, 0], ["Sr", "4e", 0.2184, 0.0457, 0.7306], ["Rh", "2d", 0.5, 0, 0.5], ["O", "4e", 0.1885, 0.1592, 0.4682], ["O", "4e", 0.2561, 0.7497, 0.9082], ["O", "4e", 0.4067, 0.0859, 0.2922]]}}, "values": {"formation_energy_eV_per_atom": -2.089, "energy_above_hull_meV_per_atom": 92, "cohesive_energy_eV_per_atom": 4.9, "band_gap_eV": 0.69, "gap_is_direct": false, "least_direct_gap_eV": 0.72, "density_g_per_cm3": 5.47, "volume_Å3_per_atom": 15.52, "magnetic_order": "antiferromagnetic", "kind_of_order_is_decided_in_this_method": true, "net_moment_μB_per_formula_unit": 0.0, "dimensions_of_bonding": 3, "is_polar": false, "nearest_neighbours_Å": {"Rh–O": 1.92, "Sr–O": 2.47, "Ba–O": 2.52}, "neighbours": {"Ba": "6 O (2 at 2.52, 2 at 2.62 and 2 at 2.67 Å) [BaO₆ octahedron, angles 79 to 101°]", "Sr": "7 O (6 at 2.47 to 2.74 and 1 at 3.07 Å) [1 more O at 3.41 Å]", "Rh": "6 O (2 at 1.92, 2 at 1.94 and 2 at 1.96 Å) [RhO₆ octahedron]", "O1": "1 Rh at 1.92 Å, 3 Sr (1 at 2.48, 1 at 2.74 and 1 at 3.07 Å) and 1 Ba at 2.52 Å", "O2": "1 Rh at 1.96 Å, 2 Sr at 2.53 and 2.64 Å and 1 Ba at 2.67 Å", "O3": "1 Rh at 1.94 Å, 2 Sr at 2.47 and 2.50 Å and 1 Ba at 2.62 Å"}, "shortest_distances_of_other_pairs_Å": {"Ba–Sr": 3.47, "Sr–Rh": 3.48}, "lowest_mixture_of_other_formulas": [{"formula": "Ba2SrRhO6", "space_group": "P2_1/c", "share_of_atoms": 0.5, "formation_energy_eV_per_atom": -2.18, "structure_is_from": "Alexandria"}, {"formula": "Sr2RhO4", "space_group": "I4_1/acd", "share_of_atoms": 0.35, "formation_energy_eV_per_atom": -2.217, "structure_is_from": "the Materials Project"}, {"formula": "SrO2", "space_group": "C2/c", "share_of_atoms": 0.15, "formation_energy_eV_per_atom": -2.097, "structure_is_from": "OQMD"}], "energy_above_that_mixture_meV_per_atom": 92}, "notes_on_the_results": {"notes": ["Through its 6 O, Ba shares faces with 2 Sr, edges with 2 Sr, and corners with 4 Sr and 6 Rh. Through its 7 O, Sr shares a face with 1 Ba, edges with 1 Ba, 3 Sr and 3 Rh, and corners with 2 Ba, 4 Sr and 1 Rh. Through its 6 O, Rh shares edges with 6 Sr, and corners with 6 Ba and 2 Sr.", "The SrO₂ in the mixture lies 9 meV per atom below a measured form, which is in space group I4/mmm (COD 1010114).", "Without a U, the gap in r²SCAN of a compound with moments on an open d shell can be several times too narrow."]}, "run_times": {"relaxation_and_ground_state": ["The learned potential PET-MAD, first guess at the structure, which DFT may not use (20 atoms): 13 s on 4 vCPUs (AMD EPYC).", "r²SCAN single point, 2 runs (20 atoms): 16 s (60 k-points, light settings) and 19 s (36 k-points, spin-polarised) on 4 vCPUs (AMD EPYC).", "r²SCAN single point, 14 runs (spin-polarised): from 10 s (20 atoms, 60 k-points, light settings) to 36 s (40 atoms, 32 k-points, light settings) on 16 vCPUs (AMD EPYC), summing to 4.5 min.", "r²SCAN relaxation (20 atoms, 60 k-points, spin-polarised, 5 steps): 20 s on 16 vCPUs (AMD EPYC).", "r²SCAN single point with band energies, 2 runs (40 atoms, 72 k-points, spin-polarised): 50 s (bands at 30 k-points) and 1.7 min (bands at 102 k-points) on 16 vCPUs (AMD EPYC).", "Together these used 2.0 vCPU-hours."]}}